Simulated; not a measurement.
{"formula": "La3AlO6", "space_group": "Cmc2_1", "property": "point defect", "of": {"defect": "Al on La's site", "site": ["La", "8b", 0.1929, 0.3924, 0.0357]}, "method": {"name": "HSE06 supercell at one k-point, with the atoms held where r²SCAN left them after a search in PBEsol, and corrected for its size", "program": "VASP 6.6.1, with our DFT code for the band gap and the permittivities, and pydefect 0.10.1 for the correction", "known_error": "This sort of defect wasn't checked systematically, but donors' levels deeper than 0.1 eV were 0.3 eV from measured ones on average, and anion vacancies' 0.5 eV."}, "notes": ["An electron that might trap itself beside it wasn't sought. This Al has its usual valence at a charge of 0, so at −2 the last electrons may be trapped on the host's atoms beside it. This Al has no valence electron left to give once the defect's charge is 0, so at +2 the further holes are on the host's atoms. Only the nearest neighbours are listed, so longer bonds may be left out.", "The remaining notes are on the crystal's structure and ground state.", "The gap in r²SCAN is typically 20 to 30% too narrow, by our tests."], "caution": "Some of these results are doubtful; see the notes after them.", "structure": {"cell": {"a": 9.367, "b": 11.782, "c": 5.637}, "sites": [["La", "4a", 0, 0.1062, 0], ["La", "8b", 0.1929, 0.3924, 0.0357], ["Al", "4a", 0, 0.307, 0.5763], ["O", "4a", 0, 0.2875, 0.2642], ["O", "4a", 0, 0.4487, 0.6876], ["O", "8b", 0.147, 0.2418, 0.726], ["O", "8b", 0.159, 0.0107, 0.2715]], "relaxed_in": "r²SCAN", "starting_structure": "a calculated one from the Materials Project"}, "values": {"host_band_gap_eV": 5.8, "stable_charges": [2, 0, -1, -2], "transition_levels": [{"charges": "+2/0", "above_valence_band_eV": 1.5, "below_conduction_band_eV": 4.3}, {"charges": "0/-1", "above_valence_band_eV": 4.73, "below_conduction_band_eV": 1.07}, {"charges": "-1/-2", "above_valence_band_eV": 4.92, "below_conduction_band_eV": 0.87}]}, "ground_state": {"method": "r²SCAN", "program": "our DFT code", "energy_above_hull_meV_per_atom": 23, "magnetic_order": "none"}, "notes_on_the_results": {"notes": ["Charges from +2 to −2 were calculated, in a supercell of 80 atoms whose images lie 10.9 Å apart. There, at one mean-value k-point, away from Γ, VASP relaxed 19 defect structures with PBEsol, and then, with r²SCAN, the best at each charge that the defect held. A relaxation stops, often at its first step in the second functional, once it is predicted to gain under 4 meV more in the first or 8 meV in the second, and that gain is counted. One that runs out of steps may have up to 50 meV left. The size correction (after Kumagai and Oba) uses a static permittivity of 16.1 to 18.8 by axis. Of two sites it is on the one that is lowest at a charge of 0, by 0.71 eV in PBEsol. Its other charges were started only there, and on another site its levels may differ.", "VASP then ran HSE06 on five of the defect's structures and on the perfect cell, with the atoms held. Those are the states that were stable in r²SCAN or might become so, and the hybrid hasn't tested any other charge. The valence-band top is the perfect cell's highest level, moved by r²SCAN's step from its k-point to the true top, and the gap of 5.8 eV is HSE06's by our DFT code.", "As the Fermi level rises through the gap, the defect's charge goes from +2 to 0, then −1, then −2. (+2/0) lies 1.50 eV above the valence-band top and 4.30 eV below the conduction-band bottom. It takes more than one electron at once (negative U), and there the charge +1 lies 0.31 eV higher. (0/−1) lies 4.73 eV above the valence-band top and 1.07 eV below the conduction-band bottom. (−1/−2) lies 4.92 eV above the valence-band top and 0.87 eV below the conduction-band bottom.", "Counting from the valence-band top, the study from r²SCAN's energies, in the same gap, has (+2/0) at 1.34 eV; (0/−1) at 4.76 eV; (−1/−2) at 4.92 eV.", "At a charge of 0, it has 5 O at 1.83 to 2.06 Å, where La had 7 O at 2.33 to 2.75 Å (of which 2 O are now 3.44 to 3.68 Å away), and lies 0.6 Å off the site, and one O atom has moved 0.7 Å towards the defect's site. At a charge of −1, with one unpaired electron and 44% of the atoms' spin on one Al, it has 3 O at 1.80 to 1.83 Å, where La had 7 O at 2.33 to 2.75 Å (of which 4 O are now 2.95 to 3.69 Å away), and lies 0.7 Å off the site. At a charge of −2, it has 3 O at 1.86 to 1.92 Å, where La had 7 O at 2.33 to 2.75 Å (of which 4 O are now 3.15 to 3.72 Å away), and lies 0.6 Å off the site, and one O atom has moved 0.9 Å away from the defect's site. At a charge of +2, it has 5 O at 1.76 to 2.50 Å, where La had 7 O at 2.33 to 2.75 Å (of which 2 O are now 3.45 to 3.73 Å away), and lies 0.8 Å off the site, and one O atom has moved 1.3 Å towards the defect's site, and two O have formed a bond of 1.50 Å.", "At a charge of +2, HSE06 leaves a force of 0.7 eV/Å, net of any in the perfect cell, on an atom, so that state might gain up to some tenths of an eV by relaxing.", "Much of the conduction-band bottom lies on La, whose 4f levels r²SCAN misplaces, so the defect's levels are less sure than usual.", "The charge −1 is stable by only 0.09 eV, which is within this method's error, so it may not be stable at all. In the study in r²SCAN, but for the move of the valence-band top to HSE06's, the last hole at a charge of +2 is bound hardly more deeply, if at all, than one that traps itself in the perfect crystal, which gains at least 0.56 eV with its self-interaction avoided. So it may belong or pass to the host, and that charge may not be stable. HSE06 often makes so wide a gap too narrow, by a few tenths of an eV or, in the widest, by over 2 eV, so levels may lie further from one edge or both than is given, and one just inside the true gap may be missed."]}, "run_times": {"this_property": ["Our DFT code, r²SCAN single point (20 atoms, 32 k-points): 15 s on 4 vCPUs (AMD EPYC).", "Our DFT code, HSE06 single point (20 atoms, 16 k-points): 80 s on 16 vCPUs (AMD EPYC).", "Our DFT code, r²SCAN single point with band energies (20 atoms, 54 k-points, bands at 4 k-points): 22 s on 4 vCPUs (AMD EPYC).", "Our DFT code, r²SCAN DFPT Γ-point phonons, permittivity and Born charges with their ground state (20 atoms, 32 k-points, further k-points of its own for the field's response): 48 s on 16 vCPUs (AMD EPYC).", "pydefect, finite-size charge corrections, 22 runs: 2 s each on 4 vCPUs (AMD EPYC), summing to 44 s.", "Its runs, timed or not, include those on the perfect crystal, and the semilocal search for the defect's structures."]}}